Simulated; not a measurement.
{"step": "the O vacancy + H₂ → 2 H on its cations", "site": "a vacancy of O", "place": "0.1 Å into the amorphous Al₂O₃ from interface 1, amorphous HfO₂ under amorphous Al₂O₃", "stack": "amorphous HfO₂ on amorphous Al₂O₃", "series": ["the reactions of one O vacancy (at O88, a vacancy of O) in a stack of amorphous HfO₂ on amorphous Al₂O₃, by the reagent", "the step the O vacancy + H₂ → 2 H on its cations, at the O vacancy of amorphous Al₂O₃ in a stack of amorphous HfO₂ on amorphous Al₂O₃, by its depth at interface 1, amorphous HfO₂ under amorphous Al₂O₃"], "model": "The clean cell has 250 atoms and is 11.0 × 11.0 Å in the plane. It repeats 12 Å of amorphous HfO₂ and 11 Å of amorphous Al₂O₃, with no vacuum. The periodic stack has 12 Å of amorphous HfO₂ and 11 Å of amorphous Al₂O₃, with two abrupt interfaces and no hydrogen. Both glasses were melted and quenched together, with walls to keep their cations from mixing, on the learned potential NEP89, and then annealed on the learned potential PET-MAD, while a restraint kept the layers from polarising along the normal. This one was chosen from 8 that r²SCAN relaxed, by their energies, gaps, built-in fields and odd coordinations. r²SCAN aged it by keeping whichever of 210 local disturbances lowered it, and relaxed its atoms and its period at a fixed area. It is one model of many possible local structures.", "method": "Plane-wave PAW DFT in our DFT code, with waves that fade out about a cutoff of 510 eV and end at 561, the one k-point (¼, ¼, ¼) and 0.01 eV of Gaussian smearing. A model of springs sketched routes for this step, with its possible partners and the sides from which they meet. PET-MAD and another learned potential followed those, and proposed 4 routes. The meta-GGA r²SCAN took a single point at each one's top, and relaxed the ends of the lowest 2, with all atoms free in a fixed lattice. It ran a climbing-image nudged elastic band of five inner images on 2 of them, and the one with about the lowest top is given, with a preference for the named bonds and for low ends. That path dipped under an end, so it was run again from the dip. The values in the screened hybrid HSE06, the double range-separated hybrid HISS, r²SCAN+rVV10 and the GGA RPBE are single points on r²SCAN's structures. The periodic images of each stage's fitted dipole are removed by this study's own model of layered dielectrics. Every functional's start, top and end were solved with a search for lower electronic states. This is one step at one site of one model, and another mechanism can be lower. The energies have no vibrations, tunnelling or temperature.", "known_errors": "Against 10 measured activation energies of H₂'s reaction with dangling bonds and of the H's loss, with zero-point terms, HSE06 was 0.35 eV off on average (16% of their size). That missed our marks, but beat predicting no change between like cases. The others' mean misses were: HISS 0.36 eV (17%), r²SCAN 0.39 eV (18%). At the Si and Ge of a channel, its barriers counted from H₂ in the gas were on average 0.33 eV too low (21%), and its energies to free an H atom 0.48 eV too high (18%). Some of the measured barriers count from H₂ dissolved in the oxide, which could move that first error by 0.1 eV (6%) either way. Those are all in Si, SiGe, SiC or SiO₂, and no other material's, passivant's or step's energy was checked. In 162 cases drawn at random, a wider search from another seed found a top over 0.1 eV lower in r²SCAN for 11, by up to 1.05 eV (65% of its barrier). In 124 cases, VASP's r²SCAN barrier on the same structures differed by 0.01 eV on average (0.9%). A site alone was relaxed once from the clean stack's structure, with no search for lower forms. ", "notes": ["In r²SCAN an atom over 5 Å away moves by over 0.4 Å between the ends, so the energies may include a change in the stack itself.", "The hybrids' values are single points on r²SCAN's path.", "In HSE06, HISS, r²SCAN, r²SCAN+rVV10 and RPBE the start has two electrons in the stack's own bands, or on atoms further from the site. Its energy then may depend on this thin cell, so no barrier or reaction energy uses it.", "In HSE06, HISS, r²SCAN, r²SCAN+rVV10 and RPBE the top has an electron in the stack's own bands, or on atoms further from the site. Its energy then may depend on this thin cell, so no barrier or reaction energy uses it."], "conventions": "The reaction energy is the end's less the start's. Each is this route's own local minimum, with the reactants or the products side by side, and their lowest form can lie well under it. Atoms keep their numbers in the clean stack, but for added ones and the site's own H, which follow those, and z runs across the layers. Each near atom is given in one periodic image, so a bond may cross the cell's edge. An IAO charge is an atom's charge in our DFT code's intrinsic atomic orbitals.", "bonds_in_r²SCAN": {"broken": ["Hf13–O44", "Hf37–O219", "Hf40–O111", "H251–H252"], "formed": ["Hf8–O179", "Hf13–H251", "Hf15–O82", "Hf22–H251", "Hf36–O184", "Hf40–O50", "Hf40–O226", "Al124–H252"]}, "eV over the neutral site alone and H₂ in the gas": {"end": {"HSE06": -1.61, "HISS": -1.79, "r²SCAN": -1.81, "r²SCAN+rVV10": -1.93, "RPBE": -1.11}}, "paths": {"r²SCAN": {"note": "These energies are of the electronic state that the band followed. With the atoms unmoved, the search for lower states lowered the top by 0.58 eV. Only the start, top and end were searched.", "distance_along_it_angstrom": [0.0, 0.72, 1.41, 2.28, 3.04, 4.05, 4.86], "uncorrected_energy_eV": [0.0], "lengths_angstrom": {"Hf8–O179": [3.18, 3.2, 3.22, 3.23, 3.29, 3.11, 2.73], "Hf13–O44": [2.22, 2.23, 2.5, 2.95, 3.19, 3.45, 3.58], "Hf13–H251": [2.41, 2.41, 2.02, 1.86, 1.88, 1.92, 1.93], "Hf13–H252": [2.37, 2.34, 2.06, 1.93, 1.94, 1.93, 1.92], "Hf15–O82": [3.43, 3.44, 3.41, 3.29, 3.07, 2.5, 2.28], "Hf22–H251": [3.07, 2.87, 2.77, 2.24, 2.09, 2.09, 2.08], "Hf36–O184": [3.13, 3.07, 3.05, 3.04, 2.95, 2.85, 2.81], "Hf37–O219": [2.4, 2.42, 2.5, 2.6, 2.77, 2.86, 2.94], "Hf40–O50": [3.32, 3.31, 3.25, 3.15, 2.72, 2.27, 2.16], "Hf40–O111": [2.05, 2.06, 2.16, 2.31, 2.74, 3.18, 3.22], "Hf40–O226": [3.13, 3.1, 3.05, 2.97, 2.68, 2.63, 2.78], "Al124–H251": [2.58, 2.87, 2.94, 3.21, 3.44, 3.49, 3.54], "Al124–H252": [2.9, 2.43, 2.19, 1.75, 1.71, 1.72, 1.73], "Al131–H251": [3.24, 3.16, 3.29, 3.34, 3.31, 3.23, 3.24], "H251–H252": [0.75, 0.75, 0.91, 1.79, 2.11, 2.13, 2.12]}}}, "hydrogen's_vibrations_in_r²SCAN": {"moving_atoms_with_all_others_held": ["H251", "H252"], "harmonic_modes_per_cm": {"start": [388, 398, 515, 602, 810, 4218], "top": [443, 570, 803, 969, 1289, 1956], "end": [726, 787, 881, 974, 1561, 1855]}, "note": "The top's unstable mode needs atoms that are held here, so it isn't among these, and the top's zero-point term keeps a mode too many.", "zero_point_energy_to_add_eV": {"barrier": {"H": -0.056, "D": -0.04}, "reverse_barrier": {"H": -0.047, "D": -0.033}, "reaction_energy": {"H": -0.009, "D": -0.006}}}, "electrons_in_HSE06": {"gap of amorphous HfO₂, eV": 5.55, "start": {"iao_charges": {"H251": 0.01, "H252": 0.07, "Al131": 1.26, "Al124": 1.32, "Hf13": 1.52}}, "top": {"iao_charges": {"H251": -0.02, "H252": -0.06, "Al131": 1.26, "Al124": 1.25, "Hf13": 1.36}, "hirshfeld_spins": {"Hf13": 0.28, "Hf38": 0.26, "Hf34": 0.21, "Hf37": 0.2}}, "end": {"iao_charges": {"H251": -0.3, "H252": -0.28, "Al131": 1.27, "Al124": 1.23, "Hf13": 1.45}, "localised orbitals over the valence edge of amorphous HfO₂": [{"eV": 0.68, "spin": "both", "filling": 1.0, "largest_shares": {"H251": 0.32, "H252": 0.15, "O83": 0.07, "O41": 0.06}}]}}, "ends_in_r²SCAN": {"start": [{"atom": "H251", "bonds_angstrom": {"H252": 0.753}}, {"atom": "H252", "bonds_angstrom": {"H251": 0.753, "Hf13": 2.365}, "bond_angles_degrees": [84.4]}, {"atom": "Al131", "bonds_angstrom": {"O82": 1.712, "O247": 1.78, "O116": 1.854, "O228": 1.928, "O221": 1.957}}, {"atom": "Al124", "bonds_angstrom": {"O228": 1.739, "O220": 1.749, "O176": 1.802, "O232": 1.833}, "bond_angles_degrees": [96.2, 101.4, 103.9, 107.3, 107.4, 136.9]}, {"atom": "Hf13", "bonds_angstrom": {"O216": 1.993, "O118": 2.043, "O83": 2.051, "O74": 2.122, "O66": 2.187, "O44": 2.221, "H252": 2.365}}], "end": [{"atom": "H251", "bonds_angstrom": {"Hf13": 1.928, "Hf22": 2.081}, "bond_angles_degrees": [148.7]}, {"atom": "H252", "bonds_angstrom": {"Al124": 1.733, "Hf13": 1.922}, "bond_angles_degrees": [159.9]}, {"atom": "Al131", "bonds_angstrom": {"O82": 1.749, "O247": 1.778, "O116": 1.849, "O228": 1.857, "O221": 2.025}}, {"atom": "Al124", "bonds_angstrom": {"H252": 1.733, "O228": 1.762, "O220": 1.778, "O176": 1.936, "O232": 1.941}}, {"atom": "Hf13", "bonds_angstrom": {"H252": 1.922, "H251": 1.928, "O83": 2.056, "O118": 2.063, "O74": 2.1, "O66": 2.312, "O216": 2.314}}]}, "near_atoms_in_r²SCAN_angstrom": {"start": {"H252": [-0.47, 0.09, -0.57], "H251": [-0.28, -0.52, -0.17], "Hf13": [1.62, -0.26, -1.63], "Al124": [0.14, 0.2, 2.27], "O228": [-1.57, 0.19, 1.98], "O74": [2.02, -1.39, 0.12], "O232": [0.83, 1.67, 1.43], "O118": [0.27, 1.08, -2.37], "O220": [0.49, -1.51, 2.32], "O244": [-1.63, -2.42, 0.71], "O66": [2.37, 1.68, -0.95], "O82": [-3.04, -0.44, -0.26], "O83": [0.78, -2.1, -1.96], "O247": [-2.23, 2.3, 0.26], "Al134": [-0.74, 2.96, 1.0], "Al131": [-3.03, 0.83, 0.88], "Al158": [2.56, 1.88, 0.79], "Al132": [-0.04, -3.05, 1.39], "Hf22": [-2.72, -2.15, -1.09], "Al156": [3.78, -1.07, 0.28], "O176": [0.3, 0.84, 3.94], "O216": [2.07, -0.54, -3.55], "O41": [-2.29, -1.61, -3.03], "O44": [3.82, -0.54, -1.44], "Al140": [-2.62, 0.12, 3.4], "O95": [2.73, -0.51, 3.36], "O116": [-3.59, 1.33, 2.58], "Hf2": [-3.69, 3.01, -1.03], "O226": [-3.91, 1.59, -2.46], "O221": [-4.75, 1.55, 0.3], "Al163": [2.15, 0.82, 4.51], "Hf8": [-3.53, -0.07, -3.75], "Al152": [-3.24, 3.12, 3.07], "Hf15": [5.19, 0.96, -1.73], "O179": [4.56, 1.2, -3.59], "O50": [5.16, 3.0, -1.5], "Hf36": [2.27, 2.89, -5.8], "Hf40": [5.49, 2.9, -4.81], "O111": [-5.04, 3.88, -6.55], "O184": [4.13, 2.71, -8.31], "Hf37": [-5.26, 3.77, -9.07], "O219": [3.97, 5.35, -9.41]}, "top, those over 0.1 Å from the start": {"H252": [0.0, 0.0, 0.0], "H251": [-0.41, -0.53, -0.62], "Hf13": [1.39, -0.29, -1.5], "Al124": [0.18, 0.2, 2.17], "O232": [0.86, 1.86, 1.54], "O83": [0.8, -2.23, -1.98], "Hf37": [-5.26, 3.7, -8.94]}, "end, those over 0.1 Å from the start": {"H252": [0.2, 0.15, 0.32], "H251": [-1.07, -0.69, -1.16], "Hf13": [0.81, -0.35, -1.43], "Al124": [0.11, 0.23, 2.05], "O74": [2.04, -1.42, -0.11], "O232": [0.85, 1.97, 1.61], "O118": [0.07, 1.23, -2.54], "O244": [-1.71, -2.33, 0.71], "O66": [2.1, 1.5, -0.94], "O82": [-3.53, -0.38, -0.2], "O83": [0.65, -2.32, -2.02], "Hf22": [-2.66, -2.04, -1.19], "O216": [1.99, -0.54, -3.42], "O41": [-2.13, -1.74, -3.2], "O44": [4.36, -0.78, -1.37], "Hf2": [-3.55, 2.98, -1.16], "O226": [-3.52, 1.41, -2.5], "O221": [-4.72, 1.75, 0.29], "Hf8": [-3.41, -0.16, -3.92], "Hf15": [5.8, 0.55, -1.45], "O179": [5.03, 0.69, -3.47], "O50": [5.42, 2.72, -1.97], "Hf36": [2.58, 2.81, -5.82], "Hf40": [5.56, 2.59, -4.12], "O111": [-4.79, 4.09, -6.9], "O184": [4.19, 2.73, -8.12], "Hf37": [-5.12, 3.61, -8.79], "O219": [3.78, 5.51, -9.56]}}, "other_routes_in_r²SCAN": ["Its top lies 0.00 eV over the given one's."], "run_times": ["r²SCAN relaxation in our DFT code (250 atoms): 68 s on 16 vCPUs (AMD EPYC).", "r²SCAN single point with a search for lower states in our DFT code, 6 runs (249 to 251 atoms): 233 to 2,065 s each on 16 vCPUs (AMD EPYC, Intel Xeon).", "sketches of the reaction's routes from a model of springs: 5 s on 2 vCPUs (Intel Xeon).", "searches for saddles and their ends with a learned potential, and not DFT (251 atoms): 53 s on one shared H100.", "r²SCAN single point in our DFT code, 4 runs (251 atoms): 41 to 121 s each on 16 vCPUs (AMD EPYC, Intel Xeon).", "r²SCAN relaxation of a reaction's end in our DFT code, 9 runs (249 to 251 atoms): 114 to 573 s each on 16 vCPUs (AMD EPYC, AMD EPYC 9755, Intel Xeon, Intel Xeon 6975P-C).", "search of the reaction's routes with the learned potential PET-MAD (251 atoms): 1,127 s on 16 vCPUs (Intel Xeon).", "r²SCAN elastic band in our DFT code, 3 runs (251 atoms): 2,470 to 5,623 s each on 16 vCPUs (AMD EPYC, AMD EPYC 9755).", "HSE06 single point with a search for lower states in our DFT code (251 atoms): 4,469 s on 32 vCPUs (AMD EPYC 9755).", "HSE06 single point with a search for lower states in our DFT code, 5 runs (249 to 251 atoms): 48 to 112 s each on one H100.", "HISS single point with a search for lower states in our DFT code, 6 runs (249 to 251 atoms): 66 to 140 s each on one H100.", "RPBE single point with a search for lower states in our DFT code, 6 runs (249 to 251 atoms): 129 to 948 s each on 16 vCPUs (AMD EPYC, Intel Xeon).", "r²SCAN+rVV10 single point with a search for lower states in our DFT code, 6 runs (249 to 251 atoms): 223 to 2,687 s each on 16 vCPUs (AMD EPYC, Intel Xeon).", "r²SCAN displacements of hydrogen in our DFT code, 3 runs (251 atoms): 316 to 1,654 s each on 16 vCPUs (AMD EPYC, Intel Xeon)."]}